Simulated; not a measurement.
{"material": "amorphous SiO₂/largely crystalline HfO₂ with an oxide layer of 75% B and 25% Sm", "family": "dipole layers between amorphous silica and largely crystalline hafnia", "design": {"dopant": "Sm", "codopant": "B", "share": 75}, "added_cations_1e14_per_cm2": {"B": 5.44, "Sm": 1.81}, "method": "Learned potentials made this structure. NEP89 quenched the two films, and PET-MAD relaxed them, and then, with every mass set to 25 u, melted the middle of the stack at 5000 K, held it at 3200 K for 4.5 ps, cooled it to 1400 K in 9 ps and then to 100 K, and relaxed it. r²SCAN in our DFT code at 500 eV (PAW, Γ point, dipole correction) then relaxed it for up to 12 steps, towards 0.12 eV/Å. Atoms tagged 0 stayed where the potentials put them, and those tagged 2 moved as one body. The undoped stacks' and crystalline oxides' values were calculated beforehand in our DFT code, with the same PAW files. A threshold shift is the vacuum step of a blank, which is the same stack with a layer of HfO₂, less this stack's. The learned potential is poor for open 4f shells, so it melted Y in place of Sm, and only the DFT relaxation tells the two apart. There Sm is trivalent, with its 4f electrons held in the core, so their levels are left out of the gap.", "check_against_measurements": "This method missed its check: for six elements, differences between mean shifts were 0.32 V off, where 0.25 was allowed and predicting no change gives 0.44. That supports a large change's direction, and not its size. The other quantities are unchecked. No measured shift was compared for B. No measured shift was compared for Sm.", "limits": "There is no silicon channel, gate metal or fixed charge, and the layer was put at the interface by hand. The potentials have no explicit long-range electrostatics. PET-MAD's energies favour large dipoles more than r²SCAN's do, so it probably exaggerates differences between layers. The slab's free faces can set its gap. The melt's height is fixed by an assumed volume for each oxide, which the added thickness mostly repeats.", "note": "This is one small glass. Its step scatters from glass to glass by 0.6 to 1.2 V, depending on the layer, so only the mean of many is a prediction. A state's shares are as our DFT code divides it among the atoms, and another division would give other shares.", "caution": "Some of these results are doubtful; see the notes after them.", "zero_of_the_shifts": "The blank only adds HfO₂ to HfO₂, which should shift nothing, yet its vacuum step lies 0.26 ± 0.05 V from that of the stack with no layer, for an unknown cause. So the zero of these shifts is unsure by about that much, and those from the blank were mostly more negative than the measured ones. This layer's mean shift is negative from the blank and positive from the stack with no layer, so the calculation doesn't show which way it moves a threshold.", "threshold_shift_of_all_cells_V": {"mean": -0.208, "standard_error": 0.078, "cells": 127, "mean_from_the_stack_with_no_layer": 0.052}, "r2SCAN": {"vacuum_step_hafnia_less_silica_eV": -1.615, "slab_gap_eV": 4.369, "highest_filled_state_shares": {"Si": 0.0, "O": 0.96, "Hf": 0.04, "B": 0.0, "Sm": 0.0}, "lowest_empty_state_shares": {"Si": 0.0, "O": 0.4, "Hf": 0.59, "B": 0.01, "Sm": 0.0}, "threshold_shift_V": -0.079, "largest_force_left_eV_per_angstrom": 0.114, "dopants": {"B": {"effective_coordination_number": 2.97, "oxygen_bond_angstrom": 1.37, "share_of_its_oxygens_on_Si": 0.29, "share_of_its_oxygens_on_Hf": 0.71}, "Sm": {"effective_coordination_number": 5.56, "oxygen_bond_angstrom": 2.331, "share_of_its_oxygens_on_Si": 0.09, "share_of_its_oxygens_on_Hf": 1.0}}, "Si_O_Si_bridges": 39, "oxygens_on_one_Si": 18, "O_O_bonds": 0}, "structure_from_the_learned_potentials": {"cell_angstrom": [10.5, 10.5, 29.0], "elements": "Si O O O O O Si O O O O O Si Si O Si O O O Si O O O Si O Si Si Si O O Si Si O Si Si Si O O O Si Si O Si O O Si O O O O O Si O Si O O O O Si O Si O Si O O O O O O O O O O O O O O O Hf Hf O O O O O Hf Hf Hf Hf O O O O O O O Hf O Hf Hf O Hf O Hf Hf O O O O O Hf O O O O O O Hf O O O Hf O O Hf Hf O Hf O O Hf O Hf Hf O Hf O O O O O O Hf Hf O B B O O B O O O O Sm B B O O Sm O O O B", "tags": "11011111001111111000010010000111011000100000100000101010101000101110011111122212122121211121221121222221222111211212211212111112221221221112221111111111111111111111", "positions_angstrom": [[9.018, 0.734, 11.584], [10.438, 7.924, 17.625], [5.498, 1.942, 7.922], [4.694, 6.664, 13.269], [8.425, 1.662, 12.741], [3.647, 7.1, 10.65], [2.439, 6.554, 9.643], [1.67, 1.216, 17.256], [8.62, 5.064, 6.823], [3.021, 6.167, 8.129], [1.753, 2.824, 11.273], [8.401, 5.154, 12.041], [6.979, 8.893, 10.952], [9.42, 4.94, 13.324], [5.555, 2.966, 12.718], [7.61, 5.343, 18.679], [6.044, 6.031, 11.135], [2.45, 4.68, 5.92], [6.457, 4.384, 8.152], [3.416, 8.642, 6.384], [3.221, 0.674, 7.562], [8.153, 5.784, 9.438], [1.993, 8.897, 7.18], [6.089, 3.212, 7.1], [0.718, 9.262, 15.386], [8.752, 9.887, 7.445], [2.376, 6.126, 6.614], [6.188, 8.374, 7.935], [5.011, 3.895, 6.097], [3.752, 1.56, 10.019], [1.957, 8.772, 14.463], [2.718, 1.532, 11.278], [9.232, 0.253, 6.145], [7.689, 6.12, 10.96], [10.14, 9.075, 16.545], [0.744, 7.982, 7.706], [3.233, 3.182, 7.915], [9.786, 8.64, 7.617], [1.213, 7.594, 9.252], [7.53, 5.58, 7.939], [8.826, 3.444, 6.724], [0.48, 1.343, 7.763], [0.002, 1.269, 6.203], [3.533, 9.895, 5.353], [1.748, 5.315, 10.43], [3.462, 3.5, 6.316], [7.404, 2.807, 6.252], [4.726, 8.61, 7.317], [8.807, 0.345, 8.764], [3.287, 2.171, 5.409], [3.006, 4.575, 12.643], [3.953, 1.818, 8.464], [0.376, 4.689, 12.665], [2.821, 0.724, 5.956], [9.187, 6.172, 14.381], [9.991, 2.781, 5.796], [3.679, 1.426, 12.584], [9.069, 2.975, 8.266], [4.93, 7.118, 11.697], [6.768, 6.92, 7.516], [9.789, 1.638, 8.823], [0.836, 6.633, 6.776], [1.689, 4.379, 11.763], [7.237, 9.408, 7.271], [5.648, 8.586, 11.869], [9.79, 1.687, 10.457], [2.442, 7.281, 14.782], [3.229, 7.18, 5.703], [1.272, 0.677, 5.442], [8.05, 7.693, 11.217], [8.92, 3.749, 14.349], [6.284, 8.684, 9.496], [2.009, 5.719, 17.292], [0.554, 5.554, 19.254], [0.799, 1.611, 19.783], [10.062, 5.432, 23.598], [2.004, 5.438, 23.637], [7.572, 3.69, 21.829], [7.239, 2.507, 14.072], [0.856, 0.182, 23.217], [7.693, 0.099, 18.395], [10.099, 3.681, 21.64], [2.006, 8.931, 23.637], [4.259, 3.868, 17.486], [4.806, 5.444, 23.578], [9.696, 0.155, 19.534], [3.437, 8.936, 22.102], [10.394, 3.413, 19.546], [4.404, 7.565, 15.31], [10.144, 0.047, 17.372], [4.808, 1.943, 23.58], [3.78, 9.146, 20.031], [10.098, 7.184, 21.641], [4.847, 7.188, 21.62], [4.159, 5.344, 15.552], [6.179, 2.338, 18.992], [8.69, 5.439, 22.125], [6.085, 8.384, 18.887], [8.689, 1.94, 22.124], [0.857, 7.184, 23.219], [7.575, 7.191, 21.829], [6.097, 0.192, 23.212], [4.806, 8.941, 23.576], [4.486, 7.305, 19.479], [0.858, 3.683, 23.219], [2.318, 0.184, 21.819], [4.846, 3.687, 21.624], [1.786, 0.222, 11.226], [8.799, 2.013, 19.948], [1.026, 9.583, 19.509], [6.099, 3.69, 23.212], [9.934, 2.328, 17.588], [3.672, 5.423, 20.01], [7.246, 5.441, 23.642], [3.608, 1.97, 19.998], [2.321, 3.687, 21.822], [10.062, 8.94, 23.596], [7.051, 8.408, 17.07], [7.048, 1.795, 15.962], [2.008, 1.933, 23.636], [4.148, 0.365, 17.938], [6.099, 7.191, 23.209], [6.445, 6.919, 15.693], [10.152, 10.208, 12.158], [4.684, 3.72, 19.391], [7.734, 2.052, 17.784], [6.538, 4.43, 14.59], [3.438, 1.936, 22.105], [7.249, 1.943, 23.647], [7.571, 0.193, 21.83], [4.609, 4.577, 13.726], [7.246, 8.943, 23.642], [3.437, 5.439, 22.104], [2.454, 0.538, 19.058], [2.318, 7.186, 21.817], [8.689, 8.942, 22.123], [9.088, 8.816, 20.027], [7.979, 6.584, 17.667], [5.544, 9.204, 16.071], [4.845, 0.19, 21.623], [10.066, 1.933, 23.593], [10.097, 0.18, 21.638], [0.338, 7.656, 19.532], [7.845, 5.482, 15.684], [1.599, 3.692, 18.487], [4.136, 4.087, 16.17], [2.671, 6.809, 17.741], [7.84, 4.182, 17.478], [1.585, 9.088, 12.919], [4.947, 1.737, 12.98], [3.927, 7.23, 17.328], [5.66, 0.978, 13.844], [2.342, 7.415, 18.916], [7.724, 10.298, 11.146], [5.641, 0.07, 19.495], [0.996, 10.011, 12.107], [1.446, 5.009, 18.332], [4.129, 3.065, 15.228], [6.069, 5.407, 19.189], [4.488, 0.666, 15.795], [3.35, 9.531, 14.882], [8.636, 8.951, 16.043], [8.661, 5.052, 19.874], [0.335, 1.298, 17.304]]}, "structure_after_r2SCAN": {"cell_angstrom": [10.5, 10.5, 29.0], "elements": "Si O O O O O Si O O O O O Si Si O Si O O O Si O O O Si O Si Si Si O O Si Si O Si Si Si O O O Si Si O Si O O Si O O O O O Si O Si O O O O Si O Si O Si O O O O O O O O O O O O O O O Hf Hf O O O O O Hf Hf Hf Hf O O O O O O O Hf O Hf Hf O Hf O Hf Hf O O O O O Hf O O O O O O Hf O O O Hf O O Hf Hf O Hf O O Hf O Hf Hf O Hf O O O O O O Hf Hf O B B O O B O O O O Sm B B O O Sm O O O B", "tags": "11011111001111111000010010000111011000100000100000101010101000101110011111122212122121211121221121222221222111211212211212111112221221221112221111111111111111111111", "positions_angstrom": [[9.065, 0.742, 11.547], [10.432, 8.159, 17.324], [5.498, 1.942, 7.922], [4.653, 6.786, 13.121], [8.585, 1.681, 12.743], [3.656, 7.177, 10.558], [2.435, 6.591, 9.608], [1.751, 1.409, 16.974], [8.62, 5.064, 6.823], [3.021, 6.167, 8.129], [1.752, 2.835, 11.219], [8.454, 5.23, 11.96], [6.993, 8.982, 10.927], [9.5, 5.055, 13.224], [5.631, 3.061, 12.487], [7.657, 5.579, 18.446], [6.063, 6.115, 11.092], [2.45, 4.68, 5.92], [6.457, 4.384, 8.152], [3.416, 8.642, 6.384], [3.221, 0.674, 7.562], [8.179, 5.83, 9.41], [1.993, 8.897, 7.18], [6.089, 3.212, 7.1], [0.734, 9.426, 15.068], [8.752, 9.887, 7.445], [2.376, 6.126, 6.614], [6.188, 8.374, 7.935], [5.011, 3.895, 6.097], [3.781, 1.566, 10.019], [1.931, 8.744, 14.209], [2.737, 1.562, 11.265], [9.232, 0.253, 6.145], [7.714, 6.208, 10.914], [10.146, 9.301, 16.228], [0.744, 7.982, 7.706], [3.233, 3.182, 7.915], [9.786, 8.64, 7.617], [1.204, 7.624, 9.251], [7.53, 5.58, 7.939], [8.826, 3.444, 6.724], [0.48, 1.343, 7.763], [0.002, 1.269, 6.203], [3.533, 9.895, 5.353], [1.746, 5.325, 10.332], [3.462, 3.5, 6.316], [7.404, 2.807, 6.252], [4.726, 8.61, 7.317], [8.807, 0.345, 8.764], [3.287, 2.171, 5.409], [3.072, 4.634, 12.468], [3.953, 1.818, 8.464], [0.441, 4.754, 12.58], [2.821, 0.724, 5.956], [9.28, 6.322, 14.236], [9.991, 2.781, 5.796], [3.711, 1.548, 12.572], [9.069, 2.975, 8.266], [4.937, 7.234, 11.577], [6.768, 6.92, 7.516], [9.789, 1.638, 8.823], [0.836, 6.633, 6.776], [1.723, 4.402, 11.661], [7.237, 9.408, 7.271], [5.648, 8.692, 11.818], [9.831, 1.71, 10.44], [2.414, 7.31, 14.702], [3.229, 7.18, 5.703], [1.272, 0.677, 5.442], [8.062, 7.778, 11.182], [8.98, 3.886, 14.245], [6.285, 8.709, 9.486], [2.098, 5.849, 17.032], [0.557, 5.734, 18.902], [0.861, 1.796, 19.506], [10.118, 5.644, 23.331], [2.06, 5.65, 23.37], [7.629, 3.902, 21.562], [7.309, 2.635, 13.894], [0.912, 0.394, 22.951], [7.815, 0.33, 18.131], [10.155, 3.894, 21.374], [2.062, 9.143, 23.37], [4.307, 3.996, 17.228], [4.862, 5.656, 23.312], [9.748, 0.353, 19.249], [3.493, 9.148, 21.836], [10.474, 3.615, 19.293], [4.422, 7.692, 15.082], [10.209, 0.266, 17.053], [4.864, 2.155, 23.314], [3.796, 9.346, 19.763], [10.154, 7.396, 21.374], [4.903, 7.4, 21.354], [4.25, 5.486, 15.319], [6.249, 2.591, 18.728], [8.746, 5.652, 21.858], [6.116, 8.572, 18.58], [8.745, 2.152, 21.858], [0.913, 7.396, 22.953], [7.631, 7.404, 21.563], [6.154, 0.404, 22.946], [4.862, 9.153, 23.31], [4.523, 7.514, 19.206], [0.914, 3.895, 22.953], [2.374, 0.396, 21.552], [4.902, 3.899, 21.358], [1.848, 0.231, 11.231], [8.866, 2.238, 19.682], [1.056, 9.757, 19.214], [6.155, 3.903, 22.945], [10.028, 2.544, 17.332], [3.712, 5.634, 19.744], [7.302, 5.653, 23.375], [3.688, 2.139, 19.734], [2.377, 3.899, 21.556], [10.118, 9.152, 23.33], [7.063, 8.613, 16.758], [7.099, 2.002, 15.761], [2.064, 2.145, 23.37], [4.161, 0.523, 17.668], [6.155, 7.403, 22.942], [6.484, 7.098, 15.43], [10.161, 10.131, 11.999], [4.714, 3.92, 19.13], [7.81, 2.287, 17.546], [6.616, 4.588, 14.346], [3.494, 2.148, 21.838], [7.305, 2.155, 23.38], [7.627, 0.405, 21.564], [4.708, 4.698, 13.489], [7.302, 9.155, 23.376], [3.493, 5.651, 21.838], [2.507, 0.698, 18.818], [2.374, 7.399, 21.551], [8.745, 9.154, 21.857], [9.123, 9.028, 19.762], [8.004, 6.808, 17.414], [5.516, 9.364, 15.806], [4.902, 0.402, 21.357], [10.122, 2.145, 23.327], [10.153, 0.392, 21.371], [0.337, 7.838, 19.217], [7.88, 5.654, 15.478], [1.749, 3.877, 18.341], [4.193, 4.241, 15.923], [2.712, 6.966, 17.476], [7.94, 4.399, 17.277], [1.532, 8.875, 12.646], [5.034, 1.847, 12.808], [3.98, 7.385, 17.097], [5.778, 1.081, 13.632], [2.342, 7.597, 18.623], [7.706, 10.398, 11.124], [5.724, 0.3, 19.242], [1.001, 9.922, 11.952], [1.53, 5.172, 18.078], [4.184, 3.231, 14.963], [6.109, 5.601, 18.926], [4.31, 0.823, 15.478], [3.331, 9.55, 14.501], [8.639, 9.204, 15.725], [8.704, 5.334, 19.649], [0.413, 1.509, 17.019]]}, "notes_on_the_results": {"known_limit": "Where our DFT code holds a lanthanide's 4f shell in the core, it uses pslibrary's PAW files with an added f projector. That projector was set by agreement with VASP, so a repeat in VASP isn't wholly independent. "}, "run_times": ["melt and quench of 2 cells with the learned potential PET-MAD, 64 runs (164 atoms): 2,184 to 7,458 s each on 4 vCPUs (AMD EPYC, Intel Xeon).", "r²SCAN relaxation in our DFT code, 128 runs (164 atoms): 127 to 865 s each on 16 vCPUs (AMD EPYC, Intel Xeon).", "HSE06 single point in our DFT code, 4 runs (164 atoms): 640 to 742 s each on 16 vCPUs (AMD EPYC, Intel Xeon)."]}